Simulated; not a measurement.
{"formula": "C6H6AgClO4", "space_group": "Cmcm", "property": "phonon spectrum", "method": {"name": "harmonic phonons by finite displacements in r²SCAN+rVV10", "program": "The DFT code for the forces and phonopy 4.13 for the interpolation, with our own scripts for the force constants and sums", "known_error": "In our tests of r²SCAN on insulators without moments, the highest optical frequency at Γ, without any longitudinal shift, was typically 1.3% from the measured one (91 crystals) and the entropy at 298 K 1.2% (62), with nine in ten within about 6 and 4%, but one soft polar mode was 30% too low."}, "notes": ["The force constants are from frozen waves at 6 distinct wavevectors, on a superlattice that is at least 10 Å across.", "The LO–TO splitting is from Born charges and ε∞ found by perturbation theory with r²SCAN.", "The sums over the modes are given whether or not the crystal survives to each temperature, and leave out anharmonicity and thermal expansion.", "An instability between the calculated wavevectors could be missed, as could a weak one to a uniform strain.", "The Debye temperature is that of a Debye spectrum with the same mean frequency, and can lie far from the usual one, which rests on the sound waves.", "Wavevectors q are in the reciprocal axes of the conventional cell.", "The remaining notes are on the crystal's structure and ground state.", "r²SCAN+rVV10 puts Cu's and Ag's filled d levels too high, so such a compound's gap is typically 0.6 to 1.1 eV too narrow, and can close."], "caution": "Some of these results are doubtful; see the notes after them.", "values": {"has_imaginary_modes": null, "highest_frequency_cm-1": 3201, "optical_frequencies_at_gamma_cm-1": [32, 43, 44, 47, 51, 72, 74, 75, 77, 78, 85, 94, 102, 106, 109, 111, 113, 115, 116, 120, 132, 164, 168, 176, 177, 231, 235, 433, 436, 438, 438, 449, 451, 472, 472, 601, 602, 604, 605, 610, 614, 614, 615, 622, 622, 718, 718, 736, 752, 912, 913, 922, 929, 932, 932, 997, 998, 1002, 1003, 1024, 1028, 1028, 1031, 1033, 1035, 1037, 1040, 1051, 1051, 1064, 1082, 1085, 1090, 1091, 1098, 1167, 1174, 1183, 1183, 1185, 1188, 1360, 1363, 1364, 1365, 1483, 1485, 1494, 1495, 1590, 1591, 1608, 1608, 3170, 3171, 3173, 3174, 3179, 3180, 3181, 3182, 3198, 3198, 3200, 3201], "frequencies_at_zone_boundary_cm-1": {"q = (1, 0, 0)": [24, 26, 38, 47, 49, 49, 54, 58, 58, 66, 80, 83, 90, 94, 95, 103, 103, 103, 110, 112, 122, 123, 123, 128, 134, 140, 184, 184, 229, 235, 428, 430, 434, 437, 437, 438, 472, 473, 601, 602, 604, 606, 610, 616, 616, 616, 624, 624, 726, 726, 773, 782, 887, 889, 919, 931, 932, 932, 995, 996, 999, 1000, 1005, 1010, 1030, 1031, 1037, 1040, 1054, 1055, 1056, 1057, 1061, 1072, 1102, 1107, 1108, 1112, 1170, 1173, 1179, 1179, 1180, 1188, 1363, 1364, 1364, 1370, 1481, 1484, 1491, 1492, 1591, 1594, 1608, 1608, 3170, 3170, 3172, 3173, 3180, 3181, 3182, 3183, 3200, 3200, 3200, 3200], "q = (1/2, 1/2, 0)": [25, 32, 40, 41, 43, 49, 52, 63, 69, 72, 75, 86, 86, 87, 95, 95, 102, 105, 110, 113, 115, 125, 127, 133, 148, 150, 177, 184, 233, 239, 426, 429, 437, 439, 444, 447, 471, 472, 602, 602, 604, 604, 610, 613, 613, 615, 623, 625, 723, 723, 753, 761, 897, 904, 925, 931, 932, 932, 995, 997, 997, 1000, 1015, 1019, 1030, 1034, 1037, 1038, 1045, 1049, 1053, 1053, 1063, 1076, 1087, 1090, 1112, 1132, 1160, 1166, 1177, 1187, 1192, 1195, 1361, 1363, 1365, 1367, 1481, 1483, 1493, 1495, 1590, 1591, 1610, 1610, 3170, 3170, 3173, 3173, 3180, 3181, 3181, 3182, 3199, 3199, 3200, 3200], "q = (1, 0, 1/2)": [26, 26, 43, 43, 47, 47, 57, 57, 63, 63, 79, 79, 94, 94, 101, 101, 102, 102, 107, 107, 125, 125, 129, 129, 133, 133, 184, 184, 232, 232, 429, 429, 435, 435, 438, 438, 473, 473, 603, 603, 603, 603, 614, 614, 616, 616, 624, 624, 726, 726, 777, 777, 887, 887, 925, 925, 932, 932, 995, 995, 999, 999, 1008, 1008, 1030, 1030, 1039, 1039, 1055, 1055, 1056, 1056, 1066, 1066, 1104, 1104, 1110, 1110, 1171, 1171, 1179, 1179, 1184, 1184, 1363, 1363, 1367, 1367, 1483, 1483, 1492, 1492, 1593, 1593, 1608, 1608, 3170, 3170, 3173, 3173, 3180, 3180, 3182, 3182, 3199, 3199, 3200, 3200], "q = (0, 0, 1/2)": [27, 27, 32, 32, 42, 42, 50, 50, 60, 60, 83, 83, 85, 85, 98, 98, 103, 103, 106, 106, 121, 121, 128, 128, 172, 172, 172, 172, 233, 233, 434, 434, 438, 438, 450, 450, 472, 472, 602, 602, 605, 605, 612, 612, 614, 614, 622, 622, 718, 718, 748, 748, 912, 912, 926, 926, 932, 932, 997, 997, 1002, 1002, 1026, 1026, 1029, 1029, 1035, 1035, 1040, 1040, 1051, 1051, 1082, 1082, 1089, 1089, 1094, 1094, 1170, 1170, 1184, 1184, 1186, 1186, 1363, 1363, 1363, 1363, 1484, 1484, 1494, 1494, 1590, 1590, 1608, 1608, 3170, 3170, 3174, 3174, 3180, 3180, 3181, 3181, 3198, 3198, 3201, 3201], "q = (1/2, 1/2, 1/2)": [29, 29, 41, 41, 45, 45, 58, 58, 75, 75, 79, 79, 83, 83, 92, 92, 105, 105, 113, 113, 121, 121, 129, 129, 149, 149, 180, 180, 236, 236, 427, 427, 438, 438, 446, 446, 471, 471, 602, 602, 603, 603, 613, 613, 614, 614, 624, 624, 723, 723, 757, 757, 901, 901, 928, 928, 932, 932, 996, 996, 998, 998, 1018, 1018, 1031, 1031, 1038, 1038, 1047, 1047, 1053, 1053, 1069, 1069, 1089, 1089, 1120, 1120, 1162, 1162, 1182, 1182, 1193, 1193, 1364, 1364, 1364, 1364, 1482, 1482, 1494, 1494, 1590, 1590, 1610, 1610, 3170, 3170, 3173, 3173, 3180, 3180, 3182, 3182, 3199, 3199, 3200, 3200]}, "dispersion_cm-1": {"(ζ, 0, 0)": {"ζ = 0": [0, 0, 0, 32, 44, 47, 51, 56, 72, 74, 75, 77, 78, 85, 94, 102, 106, "…", 3182, 3198, 3198, 3200, 3201], "ζ = 1/2*": [12, 31, 34, 40, 41, 46, 49, 58, 69, 72, 82, 83, 84, 87, 92, "…", 3182, 3199, 3199, 3200, 3201], "ζ = 1": [24, 26, 38, 47, 49, 49, 54, 58, 58, 66, 80, 83, 90, 94, 95, "…", 3183, 3199, 3200, 3200, 3200]}, "(0, ζ, 0)": {"ζ = 0": [0, 0, 0, 32, 43, 44, 47, 51, 72, 74, 75, 77, 78, 85, 101, 102, 106, "…", 3182, 3198, 3198, 3200, 3201], "ζ = 1/2*": [28, 29, 35, 48, 50, 51, 51, 56, 68, 76, 77, 81, 82, 88, 96, "…", 3182, 3199, 3199, 3200, 3200], "ζ = 1": [24, 26, 38, 47, 49, 49, 54, 58, 58, 66, 80, 83, 90, 94, 95, "…", 3183, 3199, 3200, 3200, 3200]}, "(0, 0, ζ)": {"ζ = 0": [0, 0, 0, 32, 43, 44, 47, 51, 74, 75, 77, 78, 78, 85, 94, 102, 106, "…", 3182, 3198, 3198, 3200, 3201], "ζ = 1/4*": [16, 17, 26, 31, 43, 44, 44, 52, 62, 71, 80, 80, 85, 89, 92, "…", 3181, 3198, 3198, 3200, 3201], "ζ = 1/2": [27, 27, 31, 31, 42, 42, 50, 50, 60, 60, 83, 83, 85, 85, 98, 98, 103, 103, 106, 106, 121, 121, 128, 128, 172, 172, 172, 172, 233, 233, "…", 3174, 3174, 3180, 3180, 3181, 3181, 3198, 3198, 3201, 3201]}}, "density_of_states": {"bin_width_cm-1": 200, "percent_of_modes": [26, 2, 7, 13, 8, 21, 4, 6, 2, 0, 0, 0, 0, 0, 0, 10, 1]}, "mean_frequency_cm-1": 974, "mean_frequency_by_element_cm-1": {"Ag": 63, "H": 1673, "C": 824, "O": 465, "Cl": 635}, "debye_temperature_of_the_mean_frequency_K": 1869, "widest_gap_cm-1": 1559, "branch_groups": [{"branches": 28, "range_cm-1": [0, 187], "kinetic_energy_percent": {"O": 35, "C": 32, "Ag": 21}}, {"branches": 2, "range_cm-1": [229, 239], "kinetic_energy_percent": {"C": 79, "H": 15}}, {"branches": 6, "range_cm-1": [426, 451], "kinetic_energy_percent": {"C": 51, "O": 33, "H": 16}}, {"branches": 2, "range_cm-1": [471, 473], "kinetic_energy_percent": {"O": 100}}, {"branches": 10, "range_cm-1": [600, 628], "kinetic_energy_percent": {"O": 48, "C": 36, "Cl": 12}}, {"branches": 2, "range_cm-1": [718, 726], "kinetic_energy_percent": {"C": 85, "H": 15}}, {"branches": 2, "range_cm-1": [736, 782], "kinetic_energy_percent": {"H": 93}}, {"branches": 6, "range_cm-1": [887, 932], "kinetic_energy_percent": {"H": 55, "O": 33, "C": 11}}, {"branches": 20, "range_cm-1": [995, 1133], "kinetic_energy_percent": {"H": 37, "C": 34, "O": 16, "Cl": 13}}, {"branches": 6, "range_cm-1": [1159, 1195], "kinetic_energy_percent": {"H": 86, "C": 10}}, {"branches": 4, "range_cm-1": [1360, 1370], "kinetic_energy_percent": {"C": 58, "H": 42}}, {"branches": 4, "range_cm-1": [1481, 1497], "kinetic_energy_percent": {"C": 53, "H": 47}}, {"branches": 2, "range_cm-1": [1590, 1594], "kinetic_energy_percent": {"C": 87, "H": 13}}, {"branches": 2, "range_cm-1": [1608, 1610], "kinetic_energy_percent": {"C": 88, "H": 12}}, {"branches": 8, "range_cm-1": [3169, 3183], "kinetic_energy_percent": {"H": 92}}, {"branches": 4, "range_cm-1": [3198, 3201], "kinetic_energy_percent": {"H": 91}}], "zero_point_energy_meV_per_atom": 181.2, "vibrational_free_energy_meV_per_atom": {"50 K": 181, "100 K": 178, "200 K": 169, "298 K": 156, "600 K": 94, "1000 K": -28}, "vibrational_entropy_J_per_K_mol_atoms": {"50 K": 2.7, "100 K": 6.1, "200 K": 10.9, "298 K": 14.7, "600 K": 24.4, "1000 K": 34.0}, "isochoric_heat_capacity_J_per_K_mol_atoms": {"50 K": 3.8, "100 K": 5.8, "200 K": 8.3, "298 K": 10.9, "600 K": 16.8, "1000 K": 20.4}, "isochoric_specific_heat_at_298_K_J_per_g_K": 0.689, "mean_on_site_force_constant_N_per_m": {"Ag": 38, "H": 230, "C": 780, "O": 333, "Cl": 1264}, "rms_displacement_along_one_axis_at_298_K_Å": null, "rms_displacement_along_one_axis_at_0_K_Å": null, "rms_displacement_by_axis_at_298_K_Å": null}, "structure": {"cell": {"a": 7.779, "b": 7.714, "c": 11.773}, "sites": [["Ag", "4c", 0, 0.0291, 0.25], ["H", "8e", 0.319, 0, 0], ["H", "16h", 0.1602, 0.2139, 0.6164], ["C", "8e", 0.1798, 0, 0], ["C", "16h", 0.0904, 0.1169, 0.5682], ["O", "8f", 0, 0.3329, 0.15], ["O", "8g", 0.1515, 0.5533, 0.25], ["Cl", "4c", 0, 0.4439, 0.25]], "relaxed_in": "r²SCAN+rVV10", "starting_structure": "a measured one from the Crystallography Open Database"}, "ground_state": {"method": "r²SCAN+rVV10", "program": "dft", "energy_above_hull_meV_per_atom": 669, "magnetic_order": "none"}, "notes_on_the_results": {"notes": ["No mode is imaginary at the wavevectors that were calculated. Between them the interpolation dips to 15i cm⁻¹ in a few modes, which is probably its own error. Calculated directly at q = (1/3, 0, 0), where it gave 15i, the lowest mode is 18 cm⁻¹.", "The optical frequencies at Γ are without the shift of the longitudinal modes, which takes none above the highest.", "The zone's boundary is listed only where a wave doubles the cell. The softest mode there has 89% of its kinetic energy on Ag, and moves the atoms mostly along a. Ag moves furthest.", "The displacements are unsettled and may be far off, and the sums at 50 to 200 K are less sure than the rest, since they rest on the longest waves, which the interpolation makes too soft.", "A mode at Γ or on the zone's boundary is too soft, beside the calculation's noise, to be sure of its frequency or that it's real.", "The dispersion's lines are in the reciprocal axes of the conventional cell, and run from Γ up to the wave that doubles the primitive cell. A point with * is interpolated, which is least sure for the lowest branches, and can make a real mode imaginary. At ζ = 0 the longitudinal modes have their shift for that direction. Here the interpolation may well make the lowest modes too soft. Only the lowest and the highest modes are listed, and … stands for the rest."]}, "run_times": {"this_property": ["r²SCAN+rVV10 single point, 152 runs: from 8 s (36 atoms, 48 k-points) to 77 s (216 atoms, 8 k-points) on 16 vCPUs (AMD EPYC), summing to 65 min.", "r²SCAN DFPT permittivity and Born charges with their ground state (36 atoms, 36 k-points, further k-points of its own for the field's response): 18 s on 16 vCPUs (AMD EPYC).", "phonopy, phonon spectrum and thermal properties from given force constants (36 atoms): 11 s on 4 vCPUs (AMD EPYC).", "phonopy, phonon density of states from given force constants (36 atoms): 5 s on 4 vCPUs (AMD EPYC).", "phonopy, phonon dispersion from given force constants (36 atoms): 2 s on 4 vCPUs (AMD EPYC).", "Together these used 17 vCPU-hours."]}}